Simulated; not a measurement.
{"series": "Reduction of Mo(V) with 5 × L, at a net charge of 0, to Mo(IV), with no proton", "what_changes": "the ligand L", "about": "These values are gathered from the members' own records, and the series may have further members that aren't given here. A pair of members is compared in the methods that have both. The methods disagree on it if two put it in opposite orders, each by more than any stated margin, and it's otherwise too close to tell if one is within that margin. Signs are counted likewise. A percentage is null where the mean size is within the margin. Agreement between methods doesn't show that they're right.", "quantities": [{"quantity": "standard potential against the hydrogen electrode, in V, with 12 outer waters", "methods_and_checks": ["Single points in def2-TZVPD and SMD water, with any CCSD(T) in a local approximation (DLPNO) and near its basis limit, on B3LYP-D4's structures and vibrations of the lowest forms that a learned potential proposed, at 25 °C. Any CCSD(T) has ωB97M-V's outer waters. All methods share their arrangements, which scatter by about 6 kJ/mol a solute, so small differences between members may be chance. Against 76 potentials that were measured, or follow from measured constants, ωB97M-V's values with 12 outer waters were 0.20 V off on average (34% of their mean size), with a mean error of +0.12. The other methods' average misses were: PBE0-D3(BJ) 0.19, r²SCAN-D4 0.31, CCSD(T) 0.08 (on 12). Between like-charged cases that differ only in the ion or the ligand, the 104 changes were off by 35% of their measured mean size, and 96% of the 83 of 0.2 V or more had the right sign. Within one oxidation state, the 46 changes were off by 14% of their measured mean size, and 100% of the 35 of 0.2 V or more had the right sign. The check of ωB97M-V, whose marks were 0.3 V, 50% and 85%, was passed."], "members": [{"member": "chloride", "note": "[MoCl₅(H₂O)] + e⁻ ⇌ [MoCl₅(H₂O)]⁻. Its record lists a doubt.", "ωB97M-V": 1.97, "PBE0-D3(BJ)": 1.6, "r²SCAN-D4": 1.23}, {"member": "fluoride", "note": "[MoF₅(H₂O)] + e⁻ ⇌ [MoF₅(H₂O)]⁻.", "ωB97M-V": 1.12, "PBE0-D3(BJ)": 0.97, "r²SCAN-D4": 0.53}], "agreement": {"margin": 0.05, "all methods": {"on_each_member's_sign": {"agree": 2, "disagree": 0}, "on_each_pair's_order": {"agree": 1, "disagree": 0}}, "PBE0-D3(BJ) against ωB97M-V": {"on_each_member's_sign": {"agree": 2, "disagree": 0}, "on_each_pair's_order": {"agree": 1, "disagree": 0}, "mean_difference": -0.26, "mean_absolute_difference_as_percent_of_the_mean_size": 16.8, "mean_absolute_difference_in_changes_between_members_as_percent_of_their_mean_size": 25.9}, "r²SCAN-D4 against ωB97M-V": {"on_each_member's_sign": {"agree": 2, "disagree": 0}, "on_each_pair's_order": {"agree": 1, "disagree": 0}, "mean_difference": -0.665, "mean_absolute_difference_as_percent_of_the_mean_size": 43.0, "mean_absolute_difference_in_changes_between_members_as_percent_of_their_mean_size": 17.6}}}, {"quantity": "standard potential against the hydrogen electrode, in V, with no outer waters", "methods_and_checks": ["Single points in def2-TZVPD and SMD water, with any CCSD(T) in a local approximation (DLPNO) and near its basis limit, on B3LYP-D4's structures and vibrations of the lowest forms that a learned potential proposed, at 25 °C. Each species' form was chosen by ωB97M-V, allowing for outer waters, and so needn't be its lowest without them, or in another method. Against 76 potentials that were measured, or follow from measured constants, ωB97M-V's values with no outer waters were 0.47 V off on average (83% of their mean size), with a mean error of +0.43. The other methods' average misses were: PBE0-D3(BJ) 0.36, r²SCAN-D4 0.27, LC-ωPBE-D3(BJ) 0.44, CCSD(T) 0.29 (on 12). Between like-charged cases that differ only in the ion or the ligand, the 104 changes were off by 29% of their measured mean size, and 99% of the 83 of 0.2 V or more had the right sign. Within one oxidation state, the 46 changes were off by 18% of their measured mean size, and 100% of the 35 of 0.2 V or more had the right sign. The check of ωB97M-V, whose marks were 0.3 V, 50% and 85%, was missed."], "members": [{"member": "chloride", "note": "[MoCl₅(H₂O)] + e⁻ ⇌ [MoCl₅(H₂O)]⁻. Its record lists a doubt.", "ωB97M-V": 2.03, "PBE0-D3(BJ)": 1.56, "r²SCAN-D4": 1.27, "LC-ωPBE-D3(BJ)": 2.02}, {"member": "fluoride", "note": "[MoF₅(H₂O)] + e⁻ ⇌ [MoF₅(H₂O)]⁻.", "ωB97M-V": 1.19, "PBE0-D3(BJ)": 0.87, "r²SCAN-D4": 0.52, "LC-ωPBE-D3(BJ)": 1.07}], "agreement": {"margin": 0.05, "all methods": {"on_each_member's_sign": {"agree": 2, "disagree": 0}, "on_each_pair's_order": {"agree": 1, "disagree": 0}}, "PBE0-D3(BJ) against ωB97M-V": {"on_each_member's_sign": {"agree": 2, "disagree": 0}, "on_each_pair's_order": {"agree": 1, "disagree": 0}, "mean_difference": -0.395, "mean_absolute_difference_as_percent_of_the_mean_size": 24.5, "mean_absolute_difference_in_changes_between_members_as_percent_of_their_mean_size": 17.9}, "r²SCAN-D4 against ωB97M-V": {"on_each_member's_sign": {"agree": 2, "disagree": 0}, "on_each_pair's_order": {"agree": 1, "disagree": 0}, "mean_difference": -0.715, "mean_absolute_difference_as_percent_of_the_mean_size": 44.4, "mean_absolute_difference_in_changes_between_members_as_percent_of_their_mean_size": 10.7}, "LC-ωPBE-D3(BJ) against ωB97M-V": {"on_each_member's_sign": {"agree": 2, "disagree": 0}, "on_each_pair's_order": {"agree": 1, "disagree": 0}, "mean_difference": -0.065, "mean_absolute_difference_as_percent_of_the_mean_size": 4.0, "mean_absolute_difference_in_changes_between_members_as_percent_of_their_mean_size": 13.1}}}]}